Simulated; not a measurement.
{"what": "Modifying a surface, as before an etch: added S, on bare W(110)", "coverage": "4 S atoms in the cell, which is 4.7 per nm², or 1/3 for each (1×1) cell of the unreconstructed face", "series": "The coverage changes, through 1, 3, 4, 6, 9 and 12 in the cell.", "method": "Plane-wave PAW DFT in our DFT code, with a smooth cutoff centred on 570 eV, a shifted 4×4 mesh, a dipole correction, and Gaussian smearing of 0.2 eV, extrapolated to zero. Slabs and gases were relaxed in r²SCAN+rVV10. RPBE and rev-vdW-DF2 are single points on the r²SCAN+rVV10 structures and lattice, and of those only rev-vdW-DF2 has dispersion. The cell keeps the untreated lattice, so a modified layer can be strained. Energies have no zero-point, thermal or spin–orbit terms, and none is a barrier. Each slab's energy had a search for lower electronic states, spin-polarised ones included. Each gas is the lowest of a few shapes, in each functional's own lowest spin, which needn't be the measured ground state.", "starting_surface": "W₆₀, over 84.8 Å². The slab was cut from the bulk crystal, with 5 atomic layers. The lowest 2 are held at the bulk's places.", "search": "Basin hopping with short anneals, on the learned potentials PET-MAD-XS and PET-MAD-S (1.6), which have no spin, tried 8,294 structures, with the added atoms on the surface, in its bonds and beneath it. The lowest structures with other added elements were also tried here, first on a learned potential. The surface's own atoms could move, but none was added or lost. A structure didn't count if a molecule had come off, if two like added atoms had bonded, if one lay among the held atoms, or if it stood over 6 Å above the starting top. DFT calculated 16 of them and relaxed 5, with PET-MAD-S choosing the optimiser's steps. DFT ranked them without spin, apart from the few that had a search for lower states. The lowest in this cell needn't be the real surface's form, nor one that it can reach.", "known_errors": "This kind's check against measurements passed for structures, and missed for energies and levels. In r²SCAN+rVV10, 25 bond lengths of adatoms on metals, Si and Ge were off by a mean 1.3% (0.03 Å), and the commonest site was right in all 30 layers, though for I on Ni(100) the lowest structure was a rebuilt one, and not the measured overlayer. It overbound H, O, Cl and I on metals by a mean 12% of the bond to the free atom (0.41 eV in 14 cases, against a mark of 8%), and by 28% in the four with a halogen. On those 14, rev-vdW-DF2 erred by 12% and RPBE by 5%. They take the lowest calculated coverage, which can be below the measured one. In r²SCAN+rVV10, eight changes of a work function, ionisation energy or electron affinity were off by a mean 38% (0.51 eV, against a mark of 25%), and 11 of 12 measured signs were right. The largest error was 87% (2.6 eV), for O on diamond, where the search found a rebuilt layer that the real surface needn't have. Against nine measured enthalpies of reactions among main-group gases, the bare electronic energies were off by a mean 2% (0.16 eV) in r²SCAN+rVV10, 8% in RPBE, 5% in rev-vdW-DF2 and 2% in HSE06. Against four of tungsten's fluorides, which also lack spin–orbit coupling, r²SCAN+rVV10 overbound by a mean 7% (0.9 eV). Removal energies haven't been checked against measurements, and aren't etch rates. They can jump by several eV between coverages, with how well the hole heals. Of about 1,600 whose remaining atoms another calculation also reached, a fifth were over 10% lower with the rest in its lowest known form. RPBE's removal energies can be far below the others'. In one test each on Si, TiN and HfO₂, relaxing the slabs in RPBE at its own volume raised them by 1, 5 and 19% (up to 0.65 eV), which closed under a fifth of that difference. A second search, twice as hard and from another seed, ended over 0.05 eV a cell above or below the first in 3 of 78 plain overlayers, and in 33 of 76 rebuilt layers. Those 33 differed by a median 3% of the mean reaction energy (0.04 eV), and four by over 10%. On the same structures and one k-point, VASP differed from our DFT code by a mean 0.7% in both 173 reaction energies (0.01 eV) and 100 removal energies (0.03 eV).", "lowest_structure_in_r²SCAN+rVV10": "The added atoms lie on the surface, and break none of its back bonds.", "reaction_energies_eV (negative is downhill)": [{"reaction": "1/2 S₂(g) → S(surface)", "mean_from_the_starting_surface": {"r²SCAN+rVV10": -4.06, "RPBE": -3.34, "rev-vdW-DF2": -3.82}, "methods_on_its_sign": "they agree", "mean_from_3_to_4_in_the_cell": {"r²SCAN+rVV10": -3.64, "RPBE": -3.01, "rev-vdW-DF2": -3.5}}, {"reaction": "S(g) → S(surface)", "mean_from_the_starting_surface": {"r²SCAN+rVV10": -6.49, "RPBE": -5.68, "rev-vdW-DF2": -6.29}, "methods_on_its_sign": "they agree"}, {"reaction": "H₂S(g) → S(surface) + H₂(g)", "mean_from_the_starting_surface": {"r²SCAN+rVV10": -3.25, "RPBE": -2.57, "rev-vdW-DF2": -3.06}, "methods_on_its_sign": "they agree"}], "taking_off_an_atom": {"about": "The energy to take one atom of the surface into the gas, alone or with ligands from within 5 Å. PET-MAD-S ranked up to 12 unlike atoms that have enough within that reach, mostly with only their own and the nearest others, and DFT relaxed what the easiest of those left behind. That had no further search, so each value is an upper bound on its reaction's energy in this cell. A lone atom was taken from a modified site. Bonds and moves are net changes, since a like atom can drop into the hole. Only these products were tried.", "from_this_surface": [{"leaves_as": "W(g)", "its_unpaired_electrons_in_r²SCAN+rVV10": 6, "energy_eV": {"r²SCAN+rVV10": 9.51, "RPBE": 8.51, "rev-vdW-DF2": 9.75}, "methods_on_the_sign": "they agree", "bonds_cut": {"W–W": 6, "W–S": 1}, "atoms_tried": 6, "largest_move_of_the_rest_Å": 0.36}], "from_the_starting_surface": [{"leaves_as": "W(g)", "its_unpaired_electrons_in_r²SCAN+rVV10": 6, "energy_eV": {"r²SCAN+rVV10": 10.45, "RPBE": 9.5, "rev-vdW-DF2": 10.59}, "methods_on_the_sign": "they agree", "bonds_cut": {"W–W": 6}, "atoms_tried": 1, "largest_move_of_the_rest_Å": 0.06}]}, "the_modified_layer": {"about": "All in r²SCAN+rVV10, as means over each group. For the surface's own atoms, two numbers are the values before and after the modification. Bonds are judged by distance. A back bond joins two of the starting surface's atoms, other than H and terminal groups, and counts as broken once it's 25% longer or another atom has gone into it. ICOHP (more negative for a stronger covalent bond, and not a bond energy) and the bond order ICOBI come from our DFT code's own, still provisional projection, and compare only between bonds of the same elements. Bader's charges are left out where their basins are in doubt. Löwdin's depend on the projection, and show only trends.", "added_atoms": [{"atoms": "3 S, bonded to 3 W", "height_over_those_Å": 1.74, "Bader_charge_e": -0.85, "Löwdin_charge_e": -0.26, "S–W": {"length_Å": 2.437, "range_Å": [2.37, 2.5], "ICOHP_eV": -3.42, "ICOBI": 0.55}}, {"atoms": "1 S, bonded to 4 W", "height_over_those_Å": 1.67, "Bader_charge_e": -0.9, "Löwdin_charge_e": -0.28, "S–W": {"length_Å": 2.568, "range_Å": [2.39, 2.79], "ICOHP_eV": -2.72, "ICOBI": 0.43}}], "lowest_and_highest_added_atom_over_the_starting_top_Å": [1.72, 1.87], "mean_distance_to_the_nearest_like_added_atom_Å": {"S": 3.55}, "the_surface's_atoms": [{"atoms": "7 W, bonded to 1 S of the added atoms", "rise_Å": 0.03, "Bader_charge_e": [-0.07, 0.2], "change_of_Löwdin_charge_e": 0.09, "back_bonds_an_atom": {"before": 6.0, "kept": 6.0}, "kept_back_bonds": {"to": "W", "length_Å": [2.717, 2.723], "ICOHP_eV": [-2.6, -2.45], "ICOBI": [0.621, 0.562]}}, {"atoms": "3 W, bonded to 2 S of the added atoms", "rise_Å": 0.09, "Bader_charge_e": [-0.07, 0.41], "change_of_Löwdin_charge_e": 0.15, "back_bonds_an_atom": {"before": 6.0, "kept": 6.0}, "kept_back_bonds": {"to": "W", "length_Å": [2.718, 2.758], "ICOHP_eV": [-2.6, -2.25], "ICOBI": [0.621, 0.511]}}], "broken_back_bonds_in_the_cell": 0}, "levels_eV": {"work_function_before_and_after": {"r²SCAN+rVV10": [4.93, 4.98], "RPBE": [4.64, 4.74], "rev-vdW-DF2": [5.0, 5.05]}, "its_change": {"r²SCAN+rVV10": 0.04, "RPBE": 0.1, "rev-vdW-DF2": 0.05}}, "other_structures": {"others_that_r²SCAN+rVV10_relaxed_to_within_0.01_to_0.2_eV_a_cell": 2, "some_with_other_sites_or_bonds (which needn't be the next lowest)": [{"r²SCAN+rVV10_energy_above_this_one_eV_a_cell": 0.08, "added_atoms": "4 S bonded to 4 W. Broken bonds of the surface's own: 0."}]}, "structure": {"about": "Relaxed in r²SCAN+rVV10, in Cartesian Å, and without its 36 deepest atoms.", "cell": [[10.485, 0.0, 0.0], [-3.813, 8.088, 0.0], [0.0, 0.0, 28.0]], "added": ["S 3.58 7.24 12.75", "S 1.06 4.96 12.64", "S -3.55 7.73 12.64", "S 5.69 2.76 12.59"], "others": ["W 6.66 0.70 10.99", "W 2.42 6.08 10.95", "W 5.21 7.40 10.95", "W 4.78 4.69 10.92", "W -2.84 6.06 10.92", "W 1.90 3.35 10.92", "W 7.23 3.41 10.89", "W 4.21 1.98 10.89", "W -0.53 4.71 10.88", "W 1.47 0.71 10.88", "W -0.96 2.05 10.86", "W -0.01 7.44 10.86", "W 3.33 4.05 8.75", "W 1.43 8.08 8.75", "W 8.11 1.34 8.74", "W 6.19 5.40 8.74", "W 5.72 2.70 8.72", "W 0.48 2.69 8.72", "W -1.43 6.74 8.72", "W 3.81 6.75 8.70", "W -3.79 8.08 8.69", "W 0.95 5.37 8.69", "W 8.57 4.05 8.65", "W 2.86 1.36 8.65"]}, "run_times": ["r²SCAN+rVV10 relaxation of the starting surface in our DFT code, with other functionals' single points (60 atoms): 1,754 s on 16 vCPUs (AMD EPYC).", "r²SCAN+rVV10 relaxations of a gas in our DFT code, with other functionals' single points, 5 runs (1 to 3 atoms): 29 to 671 s each on 8 vCPUs (AMD EPYC).", "relaxations with the treatment undone, on the learned potential PET-MAD-S (1.6): 19 s on 32 vCPUs (Intel Xeon 6975P-C).", "r²SCAN+rVV10 relaxations of the surfaces that products leave behind, in our DFT code, with other functionals' single points, 2 runs (59 to 63 atoms): 633 to 1,145 s each on 32 vCPUs (AMD EPYC).", "basin hopping on the learned potentials PET-MAD-XS and PET-MAD-S (1.6), 2 runs (64 atoms): 502 to 508 s each on 16 vCPUs (Intel Xeon).", "r²SCAN+rVV10 relaxations of a coverage's candidates in our DFT code, with other functionals' single points (64 atoms): 3,191 s on 32 vCPUs (AMD EPYC).", "relaxations with a learned potential, and not DFT (64 atoms): 1 s on one shared H100."]}